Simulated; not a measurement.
{"material": "CuZn on β-Ga₂O₃(010)", "family": "contacts to zinc oxide and gallium oxide", "design": {"semiconductor": "beta-Ga2O3", "face": "(010)", "contact": "CuZn"}, "name": "CuZn on β-Ga₂O₃(010)", "semiconductor": "beta-Ga2O3", "semiconductor_face": "(010)", "contact": "CuZn", "contact_structure": "relaxed from COD 9008814", "contact_space_group": "Pm-3m", "spin": "none, so any magnetic order is left out", "terminating_element": null, "segregated_element": null, "method": "Periodic cells of alternating semiconductor and contact, each with two interfaces and its own orientation of the contact, which takes the strain. The learned potential PET-MAD chose each cell's endings and arrangement. The DFT code then relaxed all but the semiconductor's middle in r²SCAN (PAW, 480 eV). A barrier joins r²SCAN's Fermi level to the bulk's HSE06 band edges through the electrostatic potential in that middle. It and the interface energy are means of the cell's two interfaces. The interface energy is against the bulk semiconductor and the strained contact, whose strain energy is the learned potential's, at the chemical potentials given, which are in the middle of any range that is left free, and against the pure element for any added atoms. That with no reservoir has each cell at the potentials that favour it least, of those that the two crystals allow. A relaxation has settled once its forces are under 0.12 eV/Å and the next step promises under 0.03 eV, or once they are under 0.35 eV/Å and two steps have gained under 0.03 eV.", "check_against_measurements": {"summary": "This method failed its comparison with measurements on such contacts. Against published electron barriers of 28 contacts on ZnO and β-Ga₂O₃, it was 0.57 eV off (root mean square), and 0.28 eV too low on average. The difference between two contacts was 0.75 eV off, which is worse than the 0.25 eV of predicting none, as it makes barriers vary with the metal far more than measured ones do. Compounds and interface energies are unchecked. That comparison came before the search was made to favour stoichiometric faces, and a rerun of most of its cases was still worse than predicting none. The calculated gaps of ZnO and β-Ga₂O₃ are only 2.50 and 4.19 eV, against a measured 3.35 (as quoted in Allen's thesis, University of Canterbury, 2008) and 4.88 (as quoted by Mock et al., Physical Review B 96, 245205, 2017), so hole barriers are probably too low. So these values are this method's, and aren't known to be a real contact's.", "properties": {}}, "notes": ["every interface is clean and at 0 K; the search lets the outer 3 to 4 Å of each crystal mix, which for a reactive metal can take up most or all of the contact, as that may be only 11 Å thick", "the search is short and can miss the lowest arrangement, and the barriers have no image lowering or band bending", "the k-mesh is shifted to leave out the zone's centre, so states at a band's very edge aren't sampled; a negative barrier means that the Fermi level lies in the band, and its size is rough", "in choosing the cells, any more or less O than a stoichiometric face has was priced at whichever end of the semiconductor's range of chemical potentials favours it least"], "caution": "Some of these results are doubtful; see the notes after them.", "electron_barrier_eV": 1.03, "hole_barrier_eV": 3.16, "hse06_band_gap_eV": 4.19, "interface_energy_J_per_m2": 1.59, "interface_energy_with_no_reservoir_J_per_m2": 1.66, "values_are": "means over the cells", "cells_without_a_result": 0, "barrier_standard_error_eV": 0.29, "barrier_standard_error_is": "from these cells' scatter", "chemical_potentials_against_the_elements_eV": {"Ga": -2.61, "O": -1.74, "Cu": -0.11, "Zn": -0.11}, "cells": [{"contact_face": "(100)", "contact_strains_percent": [1.9, -0.5], "area_angstrom2": 69.1, "formula": "Cu32Ga68O102Zn40", "electron_barrier_eV": 0.74, "hole_barrier_eV": 3.45, "interface_energy_J_per_m2": 1.53, "k_mesh": [6, 2, 1], "largest_force_eV_per_angstrom": 0.054, "relaxation_settled": true, "thickest_mixed_layer_angstrom": 0.0, "contact_atoms": 72, "contact_atoms_over_3.6_angstrom_from_the_semiconductors": 52, "structure_from_the_learned_potential": {"lattice_angstrom": [[5.808, 0.0, 0.0], [2.884, 11.902, 0.0], [0.008, -0.003, 39.932]], "species": ["Zn", "Zn", "Zn", "Zn", "Zn", "Zn", "Zn", "Zn", "Cu", "Cu", "Cu", "Cu", "Cu", "Cu", "Cu", "Cu", "Zn", "Zn", "Zn", "Zn", "Zn", "Zn", "Zn", "Zn", "Ga", "Ga", "O", "O", "O", "O", "O", "O", "Ga", "Ga", "O", "O", "Ga", "Ga", "Ga", "Ga", "O", "O", "O", "O", "O", "O", "Ga", "Ga", "O", "O", "O", "O", "Ga", "Ga", "O", "O", "O", "O", "Ga", "Ga", "Ga", "Ga", "O", "O", "Ga", "Ga", "Ga", "Ga", "O", "O", "O", "O", "O", "O", "Ga", "Ga", "Ga", "Ga", "O", "O", "O", "O", "O", "O", "Ga", "Ga", "Ga", "Ga", "O", "O", "O", "O", "O", "O", "Ga", "Ga", "Ga", "Ga", "O", "O", "O", "O", "O", "O", "Ga", "Ga", "Ga", "Ga", "O", "O", "O", "O", "O", "O", "Ga", "Ga", "Ga", "Ga", "O", "O", "O", "O", "O", "O", "Ga", "Ga", "Ga", "Ga", "O", "O", "O", "O", "O", "O", "Ga", "Ga", "Ga", "Ga", "O", "O", "O", "O", "O", "O", "Ga", "Ga", "Ga", "Ga", "O", "O", "O", "O", "O", "O", "O", "O", "Ga", "Ga", "Ga", "Ga", "O", "O", "O", "O", "Ga", "Ga", "O", "O", "O", "O", "Ga", "Ga", "O", "O", "O", "O", "O", "O", "Ga", "Ga", "Ga", "Ga", "O", "O", "Ga", "Ga", "O", "O", "O", "O", "O", "O", "Ga", "Ga", "Zn", "Zn", "Zn", "Zn", "Zn", "Zn", "Zn", "Zn", "Cu", "Cu", "Cu", "Cu", "Cu", "Cu", "Cu", "Cu", "Zn", "Zn", "Zn", "Zn", "Zn", "Zn", "Zn", "Zn", "Cu", "Cu", "Cu", "Cu", "Cu", "Cu", "Cu", "Cu", "Zn", "Zn", "Zn", "Zn", "Zn", "Zn", "Zn", "Zn", "Cu", "Cu", "Cu", "Cu", "Cu", "Cu", "Cu", "Cu"], "cartesian_positions_angstrom": [[2.929, 8.861, -17.162], [5.769, 3.044, -17.152], [5.806, 0.004, -17.225], [5.76, 8.872, -17.117], [2.933, 3.03, -17.108], [2.909, 0.005, -17.156], [2.977, 5.938, -16.854], [5.719, 5.961, -16.854], [7.307, 10.384, -15.826], [1.384, 1.508, -15.816], [4.281, 10.37, -15.716], [4.412, 1.536, -15.707], [7.285, 7.513, -15.524], [1.41, 4.393, -15.516], [4.304, 7.633, -15.392], [4.389, 4.272, -15.384], [5.788, 11.898, -14.356], [8.683, 11.893, -14.332], [5.896, 9.119, -14.27], [2.795, 2.782, -14.266], [5.793, 5.928, -14.156], [2.905, 5.983, -14.156], [2.74, 9.008, -13.964], [5.954, 2.894, -13.963], [4.375, 10.922, -12.36], [4.314, 0.978, -12.358], [5.828, 9.631, -12.277], [2.86, 2.27, -12.276], [5.807, 6.018, -12.195], [2.886, 5.889, -12.196], [2.882, 9.797, -12.177], [5.809, 2.101, -12.179], [3.004, 4.084, -11.832], [5.684, 7.821, -11.829], [4.386, 11.884, -10.763], [4.307, 0.016, -10.761], [1.253, 1.896, -10.716], [7.44, 10.004, -10.713], [5.818, 4.959, -10.669], [2.872, 6.942, -10.667], [1.53, 3.894, -10.636], [7.159, 8.008, -10.634], [4.257, 4.032, -10.492], [4.432, 7.872, -10.488], [2.752, 2.065, -9.206], [5.939, 9.835, -9.206], [4.37, 10.85, -9.202], [4.321, 1.05, -9.201], [5.94, 1.917, -9.166], [2.75, 9.983, -9.163], [2.824, 5.96, -9.11], [5.87, 5.94, -9.111], [2.996, 4.03, -8.983], [5.695, 7.869, -8.982], [4.297, 0.061, -7.646], [4.398, 11.841, -7.648], [7.121, 8.039, -7.611], [1.57, 3.86, -7.612], [5.814, 4.876, -7.593], [2.877, 7.024, -7.592], [1.336, 1.854, -7.613], [7.352, 10.046, -7.612], [4.218, 3.974, -7.545], [4.472, 7.926, -7.545], [4.347, 10.834, -6.088], [4.344, 1.068, -6.087], [2.98, 4.051, -6.031], [5.71, 7.849, -6.031], [2.732, 9.959, -6.098], [5.958, 1.943, -6.099], [5.931, 9.845, -6.107], [2.759, 2.056, -6.107], [2.837, 5.988, -6.084], [5.859, 5.913, -6.086], [5.802, 4.873, -4.557], [2.89, 7.029, -4.557], [7.328, 10.013, -4.557], [1.364, 1.888, -4.557], [4.192, 3.996, -4.557], [4.5, 7.906, -4.557], [1.58, 3.888, -4.557], [7.111, 8.013, -4.557], [4.309, 0.045, -4.557], [4.382, 11.857, -4.557], [4.339, 10.824, -3.038], [4.352, 1.078, -3.038], [2.982, 4.062, -3.038], [5.709, 7.839, -3.038], [2.729, 9.947, -3.038], [5.962, 1.955, -3.038], [5.926, 9.839, -3.038], [2.766, 2.062, -3.038], [2.847, 5.996, -3.038], [5.844, 5.906, -3.038], [5.802, 4.873, -1.519], [2.89, 7.029, -1.519], [7.328, 10.013, -1.519], [1.364, 1.888, -1.519], [4.192, 3.996, -1.519], [4.5, 7.906, -1.519], [1.58, 3.888, -1.519], [7.111, 8.013, -1.519], [4.309, 0.045, -1.519], [4.382, 11.857, -1.519], [4.339, 10.824, 0.0], [4.352, 1.078, 0.0], [2.982, 4.062, 0.0], [5.709, 7.839, 0.0], [2.729, 9.947, 0.0], [5.962, 1.955, 0.0], [5.926, 9.839, 0.0], [2.766, 2.062, 0.0], [2.847, 5.996, 0.0], [5.844, 5.906, 0.0], [5.802, 4.873, 1.519], [2.89, 7.029, 1.519], [7.328, 10.013, 1.519], [1.364, 1.888, 1.519], [4.192, 3.996, 1.519], [4.5, 7.906, 1.519], [1.58, 3.888, 1.519], [7.111, 8.013, 1.519], [4.309, 0.045, 1.519], [4.382, 11.857, 1.519], [4.339, 10.824, 3.038], [4.352, 1.078, 3.038], [2.982, 4.062, 3.038], [5.709, 7.839, 3.038], [2.729, 9.947, 3.038], [5.962, 1.955, 3.038], [5.926, 9.839, 3.038], [2.766, 2.062, 3.038], [2.847, 5.996, 3.038], [5.844, 5.906, 3.038], [5.802, 4.873, 4.557], [2.89, 7.029, 4.557], [7.328, 10.013, 4.557], [1.364, 1.888, 4.557], [4.192, 3.996, 4.557], [4.5, 7.906, 4.557], [1.58, 3.888, 4.557], [7.111, 8.013, 4.557], [4.309, 0.045, 4.557], [4.382, 11.857, 4.557], [4.347, 10.833, 6.087], [4.344, 1.068, 6.088], [2.981, 4.052, 6.032], [5.71, 7.85, 6.031], [2.732, 9.96, 6.099], [5.958, 1.944, 6.096], [5.931, 9.845, 6.107], [2.76, 2.056, 6.108], [2.837, 5.99, 6.085], [5.86, 5.914, 6.084], [4.219, 3.977, 7.545], [4.474, 7.926, 7.545], [1.338, 1.856, 7.61], [7.353, 10.047, 7.614], [5.814, 4.878, 7.592], [2.878, 7.025, 7.594], [1.571, 3.862, 7.61], [7.122, 8.041, 7.612], [4.399, 11.842, 7.646], [4.297, 0.062, 7.648], [2.997, 4.033, 8.984], [5.696, 7.871, 8.984], [2.827, 5.963, 9.112], [5.871, 5.942, 9.109], [5.941, 1.921, 9.16], [2.751, 9.985, 9.166], [4.322, 1.053, 9.201], [4.37, 10.851, 9.199], [5.94, 9.837, 9.204], [2.754, 2.067, 9.205], [4.258, 4.034, 10.491], [4.438, 7.869, 10.492], [1.535, 3.896, 10.632], [7.161, 8.009, 10.64], [5.821, 4.96, 10.666], [2.874, 6.946, 10.67], [1.256, 1.9, 10.709], [7.439, 10.006, 10.718], [4.389, 11.89, 10.758], [4.312, 0.019, 10.763], [3.007, 4.084, 11.833], [5.686, 7.824, 11.839], [5.816, 2.112, 12.173], [2.892, 9.8, 12.174], [5.811, 6.017, 12.193], [2.888, 5.887, 12.196], [5.838, 9.645, 12.264], [2.868, 2.27, 12.273], [4.381, 10.931, 12.354], [4.327, 0.985, 12.356], [2.75, 9.013, 13.959], [5.965, 2.891, 13.961], [5.808, 5.922, 14.151], [2.914, 5.987, 14.154], [5.91, 9.126, 14.256], [2.805, 2.783, 14.262], [8.693, 11.899, 14.329], [5.796, 11.9, 14.356], [4.319, 7.637, 15.38], [4.4, 4.271, 15.384], [1.42, 4.391, 15.517], [7.295, 7.519, 15.519], [4.289, 10.367, 15.707], [4.418, 1.534, 15.707], [1.396, 1.509, 15.817], [7.316, 10.382, 15.821], [5.727, 5.968, 16.843], [2.986, 5.945, 16.845], [5.799, 11.899, 17.154], [2.942, 3.031, 17.105], [5.767, 8.873, 17.111], [2.892, 11.901, 17.221], [2.94, 8.859, 17.156], [5.778, 3.04, 17.148], [1.461, 4.602, 18.339], [4.353, 4.59, 18.488], [4.363, 7.308, 18.498], [4.365, 10.338, 18.616], [1.474, 1.56, 18.57], [7.251, 7.303, 18.347], [7.24, 10.336, 18.575], [4.349, 1.567, 18.609], [5.854, 3.141, 19.961], [2.866, 3.147, 19.96], [2.837, 5.952, 19.964], [2.862, 8.76, 19.966], [0.009, 0.003, 19.965], [5.877, 5.941, 19.965], [5.844, 8.754, 19.966], [2.917, 0.003, 19.965], [1.462, 4.594, 21.582], [4.351, 4.583, 21.435], [4.362, 7.305, 21.433], [4.365, 10.34, 21.317], [1.474, 1.564, 21.356], [7.252, 7.298, 21.582], [7.24, 10.338, 21.354], [4.349, 1.571, 21.316]]}, "structure_relaxed_in_r2scan": {"lattice_angstrom": [[5.808, 0.0, 0.0], [2.884, 11.902, 0.0], [0.008, -0.003, 39.707]], "species": ["Zn", "Zn", "Zn", "Zn", "Zn", "Zn", "Zn", "Zn", "Cu", "Cu", "Cu", "Cu", "Cu", "Cu", "Cu", "Cu", "Zn", "Zn", "Zn", "Zn", "Zn", "Zn", "Zn", "Zn", "Ga", "Ga", "O", "O", "O", "O", "O", "O", "Ga", "Ga", "O", "O", "Ga", "Ga", "Ga", "Ga", "O", "O", "O", "O", "O", "O", "Ga", "Ga", "O", "O", "O", "O", "Ga", "Ga", "O", "O", "O", "O", "Ga", "Ga", "Ga", "Ga", "O", "O", "Ga", "Ga", "Ga", "Ga", "O", "O", "O", "O", "O", "O", "Ga", "Ga", "Ga", "Ga", "O", "O", "O", "O", "O", "O", "Ga", "Ga", "Ga", "Ga", "O", "O", "O", "O", "O", "O", "Ga", "Ga", "Ga", "Ga", "O", "O", "O", "O", "O", "O", "Ga", "Ga", "Ga", "Ga", "O", "O", "O", "O", "O", "O", "Ga", "Ga", "Ga", "Ga", "O", "O", "O", "O", "O", "O", "Ga", "Ga", "Ga", "Ga", "O", "O", "O", "O", "O", "O", "Ga", "Ga", "Ga", "Ga", "O", "O", "O", "O", "O", "O", "Ga", "Ga", "Ga", "Ga", "O", "O", "O", "O", "O", "O", "O", "O", "Ga", "Ga", "Ga", "Ga", "O", "O", "O", "O", "Ga", "Ga", "O", "O", "O", "O", "Ga", "Ga", "O", "O", "O", "O", "O", "O", "Ga", "Ga", "Ga", "Ga", "O", "O", "Ga", "Ga", "O", "O", "O", "O", "O", "O", "Ga", "Ga", "Zn", "Zn", "Zn", "Zn", "Zn", "Zn", "Zn", "Zn", "Cu", "Cu", "Cu", "Cu", "Cu", "Cu", "Cu", "Cu", "Zn", "Zn", "Zn", "Zn", "Zn", "Zn", "Zn", "Zn", "Cu", "Cu", "Cu", "Cu", "Cu", "Cu", "Cu", "Cu", "Zn", "Zn", "Zn", "Zn", "Zn", "Zn", "Zn", "Zn", "Cu", "Cu", "Cu", "Cu", "Cu", "Cu", "Cu", "Cu"], "cartesian_positions_angstrom": [[2.917, 8.882, -17.09], [5.778, 3.023, -17.087], [5.806, 0.002, -17.162], [5.778, 8.869, -17.054], [2.911, 3.034, -17.051], [2.906, 0.003, -17.085], [2.981, 5.929, -16.791], [5.711, 5.971, -16.791], [7.295, 10.395, -15.767], [1.395, 1.505, -15.766], [4.301, 10.368, -15.708], [4.392, 1.54, -15.705], [7.286, 7.504, -15.491], [1.406, 4.401, -15.486], [4.31, 7.619, -15.364], [4.382, 4.284, -15.361], [5.788, 11.902, -14.343], [8.69, 11.901, -14.371], [5.897, 9.122, -14.242], [2.793, 2.781, -14.241], [5.802, 5.896, -14.112], [2.889, 6.013, -14.112], [2.768, 9.074, -14.009], [5.924, 2.829, -14.007], [4.427, 10.919, -12.354], [4.263, 0.982, -12.354], [5.895, 9.666, -12.136], [2.796, 2.235, -12.133], [5.814, 6.022, -12.159], [2.877, 5.882, -12.159], [2.932, 9.795, -12.159], [5.759, 2.106, -12.158], [3.01, 4.072, -11.84], [5.681, 7.83, -11.837], [4.385, 11.893, -10.75], [4.306, 0.007, -10.75], [1.248, 1.903, -10.752], [7.443, 9.998, -10.751], [5.822, 4.958, -10.652], [2.87, 6.943, -10.651], [1.538, 3.903, -10.592], [7.154, 7.998, -10.591], [4.258, 4.034, -10.481], [4.433, 7.868, -10.479], [2.767, 2.068, -9.136], [5.924, 9.835, -9.133], [4.361, 10.855, -9.206], [4.33, 1.048, -9.208], [5.954, 1.91, -9.162], [2.737, 9.993, -9.161], [2.827, 5.96, -9.086], [5.865, 5.943, -9.087], [2.994, 4.029, -8.997], [5.698, 7.874, -8.995], [4.302, 0.06, -7.642], [4.389, 11.843, -7.64], [7.119, 8.036, -7.58], [1.573, 3.867, -7.581], [5.814, 4.882, -7.587], [2.878, 7.02, -7.586], [1.351, 1.856, -7.632], [7.341, 10.046, -7.631], [4.216, 3.988, -7.534], [4.476, 7.916, -7.534], [4.342, 10.836, -6.098], [4.35, 1.066, -6.098], [2.978, 4.046, -6.047], [5.714, 7.856, -6.047], [2.723, 9.971, -6.092], [5.969, 1.93, -6.092], [5.926, 9.848, -6.076], [2.765, 2.053, -6.076], [2.836, 5.985, -6.069], [5.855, 5.917, -6.07], [5.802, 4.873, -4.557], [2.89, 7.029, -4.557], [7.328, 10.013, -4.557], [1.364, 1.888, -4.557], [4.192, 3.996, -4.557], [4.5, 7.906, -4.557], [1.58, 3.888, -4.557], [7.111, 8.013, -4.557], [4.309, 0.045, -4.557], [4.382, 11.857, -4.557], [4.339, 10.824, -3.038], [4.352, 1.078, -3.038], [2.982, 4.062, -3.038], [5.709, 7.839, -3.038], [2.729, 9.947, -3.038], [5.962, 1.955, -3.038], [5.926, 9.839, -3.038], [2.766, 2.062, -3.038], [2.847, 5.996, -3.038], [5.844, 5.906, -3.038], [5.802, 4.873, -1.519], [2.89, 7.029, -1.519], [7.328, 10.013, -1.519], [1.364, 1.888, -1.519], [4.192, 3.996, -1.519], [4.5, 7.906, -1.519], [1.58, 3.888, -1.519], [7.111, 8.013, -1.519], [4.309, 0.045, -1.519], [4.382, 11.857, -1.519], [4.339, 10.824, 0.0], [4.352, 1.078, 0.0], [2.982, 4.062, 0.0], [5.709, 7.839, 0.0], [2.729, 9.947, 0.0], [5.962, 1.955, 0.0], [5.926, 9.839, 0.0], [2.766, 2.062, 0.0], [2.847, 5.996, 0.0], [5.844, 5.906, 0.0], [5.802, 4.873, 1.519], [2.89, 7.029, 1.519], [7.328, 10.013, 1.519], [1.364, 1.888, 1.519], [4.192, 3.996, 1.519], [4.5, 7.906, 1.519], [1.58, 3.888, 1.519], [7.111, 8.013, 1.519], [4.309, 0.045, 1.519], [4.382, 11.857, 1.519], [4.339, 10.824, 3.038], [4.352, 1.078, 3.038], [2.982, 4.062, 3.038], [5.709, 7.839, 3.038], [2.729, 9.947, 3.038], [5.962, 1.955, 3.038], [5.926, 9.839, 3.038], [2.766, 2.062, 3.038], [2.847, 5.996, 3.038], [5.844, 5.906, 3.038], [5.802, 4.873, 4.557], [2.89, 7.029, 4.557], [7.328, 10.013, 4.557], [1.364, 1.888, 4.557], [4.192, 3.996, 4.557], [4.5, 7.906, 4.557], [1.58, 3.888, 4.557], [7.111, 8.013, 4.557], [4.309, 0.045, 4.557], [4.382, 11.857, 4.557], [4.341, 10.837, 6.099], [4.351, 1.064, 6.099], [2.979, 4.045, 6.047], [5.714, 7.857, 6.048], [2.722, 9.972, 6.093], [5.97, 1.93, 6.093], [5.925, 9.849, 6.076], [2.767, 2.053, 6.076], [2.837, 5.984, 6.07], [5.856, 5.918, 6.069], [4.218, 3.987, 7.534], [4.476, 7.914, 7.535], [1.352, 1.857, 7.632], [7.341, 10.044, 7.633], [5.814, 4.884, 7.587], [2.88, 7.018, 7.588], [1.573, 3.867, 7.58], [7.121, 8.034, 7.581], [4.389, 11.844, 7.642], [4.304, 0.058, 7.642], [2.996, 4.026, 8.994], [5.699, 7.876, 8.997], [2.83, 5.957, 9.088], [5.866, 5.944, 9.088], [5.956, 1.907, 9.163], [2.738, 9.995, 9.163], [4.333, 1.045, 9.209], [4.362, 10.856, 9.209], [5.924, 9.836, 9.135], [2.77, 2.065, 9.136], [4.261, 4.034, 10.478], [4.437, 7.866, 10.482], [1.539, 3.904, 10.591], [7.158, 7.996, 10.593], [5.824, 4.96, 10.652], [2.873, 6.942, 10.653], [1.249, 1.906, 10.754], [7.448, 9.997, 10.756], [4.388, 11.897, 10.751], [4.31, 0.007, 10.752], [3.012, 4.07, 11.835], [5.685, 7.831, 11.84], [5.762, 2.107, 12.163], [2.938, 9.797, 12.161], [5.818, 6.022, 12.16], [2.881, 5.877, 12.161], [5.899, 9.667, 12.134], [2.8, 2.238, 12.141], [4.434, 10.921, 12.356], [4.266, 0.983, 12.357], [2.773, 9.076, 14.01], [5.931, 2.824, 14.015], [5.809, 5.896, 14.115], [2.896, 6.002, 14.116], [5.902, 9.117, 14.247], [2.802, 2.783, 14.251], [8.696, 11.9, 14.381], [5.796, 11.9, 14.349], [4.311, 7.616, 15.367], [4.393, 4.285, 15.373], [1.409, 4.401, 15.498], [7.299, 7.502, 15.496], [4.308, 10.362, 15.716], [4.398, 1.539, 15.718], [1.404, 1.504, 15.776], [7.302, 10.387, 15.775], [5.719, 5.977, 16.804], [2.989, 5.93, 16.805], [5.797, 11.899, 17.096], [2.919, 3.036, 17.066], [5.784, 8.861, 17.065], [2.889, 11.899, 17.173], [2.926, 8.876, 17.104], [5.786, 3.021, 17.102], [1.444, 4.605, 18.253], [4.365, 4.568, 18.391], [4.343, 7.329, 18.398], [4.369, 10.331, 18.529], [1.473, 1.552, 18.497], [7.263, 7.298, 18.258], [7.233, 10.34, 18.497], [4.339, 1.572, 18.527], [5.857, 3.135, 19.861], [2.862, 3.159, 19.86], [2.856, 5.938, 19.865], [2.854, 8.765, 19.863], [0.006, -0.002, 19.86], [5.852, 5.957, 19.865], [5.843, 8.74, 19.864], [2.915, -0.001, 19.861], [1.446, 4.6, 21.471], [4.363, 4.563, 21.333], [4.344, 7.33, 21.334], [4.368, 10.334, 21.195], [1.473, 1.553, 21.224], [7.262, 7.297, 21.471], [7.235, 10.343, 21.225], [4.34, 1.572, 21.194]]}}, {"contact_face": "(110)", "contact_strains_percent": [-0.5, -3.9], "area_angstrom2": 69.1, "formula": "Cu39Ga60O90Zn42", "electron_barrier_eV": 1.32, "hole_barrier_eV": 2.87, "interface_energy_J_per_m2": 1.65, "rough_electron_barriers_at_the_semiconductors_upper_and_lower_faces_from_the_field_in_its_middle_eV": [1.8, 0.83], "k_mesh": [6, 2, 1], "largest_force_eV_per_angstrom": 0.068, "relaxation_settled": true, "thickest_mixed_layer_angstrom": 0.0, "contact_atoms": 81, "contact_atoms_over_3.6_angstrom_from_the_semiconductors": 60, "structure_from_the_learned_potential": {"lattice_angstrom": [[5.808, 0.0, 0.0], [2.884, 11.902, 0.0], [0.296, 0.031, 38.102]], "species": ["Zn", "Zn", "Zn", "Zn", "Zn", "Cu", "Cu", "Zn", "Cu", "Cu", "Cu", "Cu", "Cu", "Cu", "Cu", "Zn", "Zn", "Zn", "Zn", "Zn", "Zn", "O", "Ga", "O", "O", "Ga", "O", "O", "Ga", "O", "Ga", "O", "Ga", "Ga", "O", "Ga", "O", "O", "O", "Ga", "O", "O", "O", "O", "O", "O", "Ga", "Ga", "Ga", "O", "Ga", "Ga", "Ga", "Ga", "Ga", "O", "O", "O", "O", "O", "O", "Ga", "Ga", "Ga", "Ga", "O", "O", "O", "O", "O", "O", "Ga", "Ga", "Ga", "Ga", "O", "O", "O", "O", "O", "O", "Ga", "Ga", "Ga", "Ga", "O", "O", "O", "O", "O", "O", "Ga", "Ga", "Ga", "Ga", "O", "O", "O", "O", "O", "O", "Ga", "Ga", "Ga", "Ga", "O", "O", "O", "O", "O", "O", "Ga", "Ga", "Ga", "Ga", "O", "O", "O", "O", "O", "O", "Ga", "Ga", "Ga", "Ga", "O", "O", "O", "O", "O", "O", "Ga", "Ga", "Ga", "Ga", "O", "O", "O", "O", "O", "O", "Ga", "Ga", "O", "Ga", "Ga", "O", "O", "O", "O", "O", "O", "O", "O", "O", "Ga", "Ga", "O", "O", "Ga", "Ga", "Ga", "Ga", "O", "O", "O", "O", "O", "O", "Ga", "Ga", "Zn", "Zn", "Zn", "Zn", "Zn", "Zn", "Cu", "Cu", "Cu", "Cu", "Cu", "Cu", "Cu", "Cu", "Cu", "Cu", "Cu", "Cu", "Zn", "Zn", "Zn", "Zn", "Zn", "Zn", "Cu", "Zn", "Cu", "Zn", "Cu", "Zn", "Cu", "Zn", "Cu", "Zn", "Cu", "Zn", "Cu", "Zn", "Cu", "Zn", "Cu", "Zn", "Cu", "Zn", "Cu", "Zn", "Cu", "Zn", "Cu", "Zn", "Cu", "Zn", "Cu", "Zn", "Cu", "Zn", "Cu", "Zn", "Cu", "Zn"], "cartesian_positions_angstrom": [[4.017, 5.977, -15.084], [7.037, 5.932, -14.996], [6.806, 9.911, -14.764], [1.127, 1.988, -14.463], [4.204, 9.921, -14.576], [5.464, 3.982, -14.781], [2.707, 3.943, -14.711], [4.148, 1.995, -14.319], [2.664, 0.091, -14.67], [5.521, -0.053, -14.668], [2.614, 8.02, -14.667], [5.524, 7.84, -14.676], [2.713, 6.056, -13.011], [5.438, 5.897, -13.03], [8.254, 9.915, -12.885], [1.197, 3.99, -12.837], [4.128, 11.715, -12.649], [4.086, 0.156, -12.578], [4.249, 8.158, -12.54], [3.852, 3.884, -12.493], [6.874, 7.903, -12.56], [1.292, 3.612, -10.911], [5.66, 4.968, -10.797], [1.394, 0.15, -10.756], [4.228, 0.084, -10.689], [2.791, 6.81, -10.725], [4.187, 3.819, -10.577], [4.272, 7.958, -10.596], [7.387, 10.007, -10.585], [7.089, 7.986, -10.534], [1.273, 1.911, -10.284], [5.892, 9.878, -9.246], [4.346, 10.893, -9.239], [5.627, 7.842, -9.219], [5.791, 5.87, -9.197], [4.283, 1.027, -9.147], [2.734, 10.044, -9.109], [2.796, 5.899, -9.123], [2.73, 2.082, -9.063], [3.098, 4.031, -9.034], [5.842, 1.966, -8.938], [4.378, 11.867, -7.649], [4.497, 7.89, -7.65], [4.251, 0.036, -7.598], [7.102, 8.038, -7.653], [1.591, 3.877, -7.618], [5.833, 4.891, -7.629], [2.869, 7.044, -7.639], [7.323, 10.012, -7.575], [4.236, 3.978, -7.54], [1.332, 1.887, -7.47], [4.338, 10.833, -6.098], [4.326, 1.066, -6.07], [2.986, 4.095, -6.043], [5.695, 7.832, -6.09], [2.732, 9.949, -6.088], [5.924, 1.963, -6.032], [5.913, 9.832, -6.112], [2.752, 2.068, -6.072], [2.847, 6.016, -6.106], [5.862, 5.904, -6.098], [5.802, 4.873, -4.557], [2.89, 7.029, -4.557], [7.328, 10.013, -4.557], [1.364, 1.888, -4.557], [4.192, 3.996, -4.557], [4.5, 7.906, -4.557], [1.58, 3.888, -4.557], [7.111, 8.013, -4.557], [4.309, 0.045, -4.557], [4.382, 11.857, -4.557], [4.339, 10.824, -3.038], [4.352, 1.078, -3.038], [2.982, 4.062, -3.038], [5.709, 7.839, -3.038], [2.729, 9.947, -3.038], [5.962, 1.955, -3.038], [5.926, 9.839, -3.038], [2.766, 2.062, -3.038], [2.847, 5.996, -3.038], [5.844, 5.906, -3.038], [5.802, 4.873, -1.519], [2.89, 7.029, -1.519], [7.328, 10.013, -1.519], [1.364, 1.888, -1.519], [4.192, 3.996, -1.519], [4.5, 7.906, -1.519], [1.58, 3.888, -1.519], [7.111, 8.013, -1.519], [4.309, 0.045, -1.519], [4.382, 11.857, -1.519], [4.339, 10.824, 0.0], [4.352, 1.078, 0.0], [2.982, 4.062, 0.0], [5.709, 7.839, 0.0], [2.729, 9.947, 0.0], [5.962, 1.955, 0.0], [5.926, 9.839, 0.0], [2.766, 2.062, 0.0], [2.847, 5.996, 0.0], [5.844, 5.906, 0.0], [5.802, 4.873, 1.519], [2.89, 7.029, 1.519], [7.328, 10.013, 1.519], [1.364, 1.888, 1.519], [4.192, 3.996, 1.519], [4.5, 7.906, 1.519], [1.58, 3.888, 1.519], [7.111, 8.013, 1.519], [4.309, 0.045, 1.519], [4.382, 11.857, 1.519], [4.339, 10.824, 3.038], [4.352, 1.078, 3.038], [2.982, 4.062, 3.038], [5.709, 7.839, 3.038], [2.729, 9.947, 3.038], [5.962, 1.955, 3.038], [5.926, 9.839, 3.038], [2.766, 2.062, 3.038], [2.847, 5.996, 3.038], [5.844, 5.906, 3.038], [5.802, 4.873, 4.557], [2.89, 7.029, 4.557], [7.328, 10.013, 4.557], [1.364, 1.888, 4.557], [4.192, 3.996, 4.557], [4.5, 7.906, 4.557], [1.58, 3.888, 4.557], [7.111, 8.013, 4.557], [4.309, 0.045, 4.557], [4.382, 11.857, 4.557], [4.351, 10.828, 6.082], [4.34, 1.073, 6.082], [2.987, 4.075, 6.076], [5.704, 7.828, 6.076], [2.745, 9.945, 6.066], [5.945, 1.958, 6.064], [5.932, 9.839, 6.085], [2.76, 2.063, 6.086], [2.846, 6.005, 6.094], [5.85, 5.898, 6.093], [1.347, 1.88, 7.546], [7.344, 10.022, 7.548], [1.578, 3.864, 7.61], [5.807, 4.858, 7.609], [2.885, 7.044, 7.611], [7.115, 8.039, 7.612], [4.198, 3.976, 7.601], [4.494, 7.927, 7.601], [4.397, 11.857, 7.614], [4.296, 0.045, 7.615], [5.926, 1.927, 9.068], [2.761, 9.978, 9.074], [5.842, 5.954, 9.11], [2.854, 5.948, 9.112], [3.019, 4.032, 9.137], [5.675, 7.87, 9.137], [5.918, 9.857, 9.154], [2.77, 2.047, 9.152], [4.353, 10.871, 9.178], [4.334, 1.033, 9.179], [1.331, 1.913, 10.499], [7.35, 9.993, 10.504], [7.189, 8.043, 10.54], [1.508, 3.859, 10.541], [4.315, 3.914, 10.564], [4.382, 7.986, 10.567], [1.48, 0.034, 10.672], [7.218, 11.876, 10.676], [5.793, 5.027, 10.678], [2.904, 6.878, 10.678], [4.256, 3.768, 12.512], [4.461, 8.132, 12.514], [4.331, 11.697, 12.575], [4.39, 0.213, 12.579], [7.157, 7.848, 12.584], [1.555, 4.058, 12.583], [5.707, 5.86, 12.996], [3.001, 6.048, 12.995], [2.692, 9.905, 13.125], [6.027, 2.001, 13.133], [6.014, 9.963, 13.16], [2.703, 1.945, 13.177], [5.787, 7.908, 14.678], [2.929, 3.988, 14.672], [0.012, -0.001, 14.716], [2.916, 0.007, 14.738], [2.907, 7.963, 14.741], [5.807, 3.955, 14.736], [4.359, 9.929, 15.114], [4.371, 1.98, 15.138], [1.464, 5.953, 15.002], [4.345, 5.954, 15.057], [1.454, 1.984, 15.314], [7.244, 9.924, 15.29], [2.91, 5.968, 17.074], [1.476, 3.961, 16.934], [5.81, 5.933, 17.033], [4.343, 3.949, 16.907], [5.789, 9.942, 17.334], [4.382, 7.953, 16.917], [2.929, 1.973, 17.375], [1.453, 0.004, 16.963], [2.916, 9.912, 17.295], [7.232, 7.944, 16.942], [5.803, 2.001, 17.379], [4.379, 0.018, 16.961], [2.905, 7.922, 19.043], [1.421, 5.97, 19.033], [5.807, 7.987, 19.105], [4.397, 5.966, 19.071], [2.914, -0.008, 19.098], [4.3, 9.938, 19.344], [2.911, 3.993, 19.05], [1.485, 1.999, 19.464], [0.017, 0.041, 19.091], [7.304, 9.94, 19.376], [5.82, 3.964, 19.057], [4.348, 1.996, 19.449], [2.967, 9.969, 21.503], [7.286, 7.994, 21.241], [5.735, 9.941, 21.339], [4.332, 7.938, 21.225], [2.981, 2.018, 21.634], [1.478, 0.082, 21.286], [2.866, 5.962, 20.99], [1.473, 3.945, 21.232], [5.769, 2.004, 21.582], [4.369, 0.008, 21.257], [5.867, 5.977, 21.085], [4.365, 4.003, 21.184]]}, "structure_relaxed_in_r2scan": {"lattice_angstrom": [[5.808, 0.0, 0.0], [2.884, 11.902, 0.0], [0.311, -0.031, 38.066]], "species": ["Zn", "Zn", "Zn", "Zn", "Zn", "Cu", "Cu", "Zn", "Cu", "Cu", "Cu", "Cu", "Cu", "Cu", "Cu", "Zn", "Zn", "Zn", "Zn", "Zn", "Zn", "O", "Ga", "O", "O", "Ga", "O", "O", "Ga", "O", "Ga", "O", "Ga", "Ga", "O", "Ga", "O", "O", "O", "Ga", "O", "O", "O", "O", "O", "O", "Ga", "Ga", "Ga", "O", "Ga", "Ga", "Ga", "Ga", "Ga", "O", "O", "O", "O", "O", "O", "Ga", "Ga", "Ga", "Ga", "O", "O", "O", "O", "O", "O", "Ga", "Ga", "Ga", "Ga", "O", "O", "O", "O", "O", "O", "Ga", "Ga", "Ga", "Ga", "O", "O", "O", "O", "O", "O", "Ga", "Ga", "Ga", "Ga", "O", "O", "O", "O", "O", "O", "Ga", "Ga", "Ga", "Ga", "O", "O", "O", "O", "O", "O", "Ga", "Ga", "Ga", "Ga", "O", "O", "O", "O", "O", "O", "Ga", "Ga", "Ga", "Ga", "O", "O", "O", "O", "O", "O", "Ga", "Ga", "Ga", "Ga", "O", "O", "O", "O", "O", "O", "Ga", "Ga", "O", "Ga", "Ga", "O", "O", "O", "O", "O", "O", "O", "O", "O", "Ga", "Ga", "O", "O", "Ga", "Ga", "Ga", "Ga", "O", "O", "O", "O", "O", "O", "Ga", "Ga", "Zn", "Zn", "Zn", "Zn", "Zn", "Zn", "Cu", "Cu", "Cu", "Cu", "Cu", "Cu", "Cu", "Cu", "Cu", "Cu", "Cu", "Cu", "Zn", "Zn", "Zn", "Zn", "Zn", "Zn", "Cu", "Zn", "Cu", "Zn", "Cu", "Zn", "Cu", "Zn", "Cu", "Zn", "Cu", "Zn", "Cu", "Zn", "Cu", "Zn", "Cu", "Zn", "Cu", "Zn", "Cu", "Zn", "Cu", "Zn", "Cu", "Zn", "Cu", "Zn", "Cu", "Zn", "Cu", "Zn", "Cu", "Zn", "Cu", "Zn"], "cartesian_positions_angstrom": [[4.013, 6.021, -15.148], [7.015, 5.943, -14.976], [6.79, 9.943, -14.81], [1.112, 2.047, -14.544], [4.196, 9.934, -14.583], [5.404, 4.013, -14.768], [2.739, 3.978, -14.701], [4.132, 1.998, -14.327], [2.628, 0.123, -14.66], [5.523, -0.033, -14.662], [2.602, 8.048, -14.675], [5.508, 7.858, -14.624], [2.78, 6.078, -13.013], [5.343, 5.92, -12.992], [8.22, 9.902, -12.894], [1.196, 4.09, -12.872], [4.123, 11.618, -12.626], [4.08, 0.143, -12.582], [4.254, 8.26, -12.506], [3.854, 3.841, -12.492], [6.862, 7.879, -12.546], [1.28, 3.578, -10.959], [5.654, 4.937, -10.794], [1.421, 0.138, -10.749], [4.25, 0.099, -10.686], [2.808, 6.81, -10.733], [4.176, 3.786, -10.565], [4.27, 7.979, -10.558], [7.432, 10.0, -10.606], [7.092, 7.958, -10.51], [1.279, 1.898, -10.292], [5.919, 9.88, -9.213], [4.365, 10.886, -9.232], [5.637, 7.837, -9.224], [5.787, 5.854, -9.195], [4.287, 1.039, -9.151], [2.75, 10.046, -9.096], [2.804, 5.884, -9.123], [2.719, 2.083, -9.038], [3.106, 4.023, -9.025], [5.853, 1.972, -8.933], [4.379, 11.866, -7.637], [4.506, 7.868, -7.641], [4.258, 0.04, -7.6], [7.108, 8.026, -7.625], [1.595, 3.884, -7.589], [5.834, 4.893, -7.627], [2.874, 7.028, -7.647], [7.32, 10.011, -7.596], [4.238, 3.979, -7.524], [1.334, 1.886, -7.475], [4.335, 10.832, -6.102], [4.329, 1.061, -6.079], [2.983, 4.09, -6.048], [5.703, 7.835, -6.1], [2.722, 9.961, -6.083], [5.929, 1.953, -6.024], [5.913, 9.834, -6.099], [2.752, 2.063, -6.058], [2.85, 6.013, -6.097], [5.859, 5.904, -6.089], [5.802, 4.873, -4.557], [2.89, 7.029, -4.557], [7.328, 10.013, -4.557], [1.364, 1.888, -4.557], [4.192, 3.996, -4.557], [4.5, 7.906, -4.557], [1.58, 3.888, -4.557], [7.111, 8.013, -4.557], [4.309, 0.045, -4.557], [4.382, 11.857, -4.557], [4.339, 10.824, -3.038], [4.352, 1.078, -3.038], [2.982, 4.062, -3.038], [5.709, 7.839, -3.038], [2.729, 9.947, -3.038], [5.962, 1.955, -3.038], [5.926, 9.839, -3.038], [2.766, 2.062, -3.038], [2.847, 5.996, -3.038], [5.844, 5.906, -3.038], [5.802, 4.873, -1.519], [2.89, 7.029, -1.519], [7.328, 10.013, -1.519], [1.364, 1.888, -1.519], [4.192, 3.996, -1.519], [4.5, 7.906, -1.519], [1.58, 3.888, -1.519], [7.111, 8.013, -1.519], [4.309, 0.045, -1.519], [4.382, 11.857, -1.519], [4.339, 10.824, 0.0], [4.352, 1.078, 0.0], [2.982, 4.062, 0.0], [5.709, 7.839, 0.0], [2.729, 9.947, 0.0], [5.962, 1.955, 0.0], [5.926, 9.839, 0.0], [2.766, 2.062, 0.0], [2.847, 5.996, 0.0], [5.844, 5.906, 0.0], [5.802, 4.873, 1.519], [2.89, 7.029, 1.519], [7.328, 10.013, 1.519], [1.364, 1.888, 1.519], [4.192, 3.996, 1.519], [4.5, 7.906, 1.519], [1.58, 3.888, 1.519], [7.111, 8.013, 1.519], [4.309, 0.045, 1.519], [4.382, 11.857, 1.519], [4.339, 10.824, 3.038], [4.352, 1.078, 3.038], [2.982, 4.062, 3.038], [5.709, 7.839, 3.038], [2.729, 9.947, 3.038], [5.962, 1.955, 3.038], [5.926, 9.839, 3.038], [2.766, 2.062, 3.038], [2.847, 5.996, 3.038], [5.844, 5.906, 3.038], [5.802, 4.873, 4.557], [2.89, 7.029, 4.557], [7.328, 10.013, 4.557], [1.364, 1.888, 4.557], [4.192, 3.996, 4.557], [4.5, 7.906, 4.557], [1.58, 3.888, 4.557], [7.111, 8.013, 4.557], [4.309, 0.045, 4.557], [4.382, 11.857, 4.557], [4.349, 10.833, 6.092], [4.344, 1.069, 6.092], [2.981, 4.066, 6.087], [5.711, 7.837, 6.087], [2.738, 9.96, 6.063], [5.955, 1.942, 6.063], [5.933, 9.847, 6.07], [2.76, 2.055, 6.07], [2.85, 6.002, 6.082], [5.842, 5.902, 6.081], [1.35, 1.878, 7.573], [7.344, 10.026, 7.573], [1.576, 3.87, 7.576], [5.803, 4.86, 7.605], [2.892, 7.045, 7.605], [7.118, 8.035, 7.578], [4.196, 3.974, 7.59], [4.498, 7.932, 7.593], [4.394, 11.853, 7.618], [4.299, 0.05, 7.619], [5.938, 1.928, 9.085], [2.754, 9.978, 9.088], [5.822, 5.961, 9.09], [2.876, 5.947, 9.091], [3.006, 4.029, 9.134], [5.691, 7.877, 9.137], [5.935, 9.858, 9.142], [2.758, 2.047, 9.14], [4.356, 10.856, 9.185], [4.336, 1.05, 9.186], [1.331, 1.912, 10.553], [7.359, 9.996, 10.554], [7.181, 8.002, 10.484], [1.518, 3.906, 10.475], [4.308, 3.915, 10.558], [4.396, 7.988, 10.568], [1.485, 0.003, 10.674], [7.206, 11.906, 10.679], [5.792, 5.021, 10.652], [2.908, 6.885, 10.656], [4.252, 3.742, 12.502], [4.466, 8.166, 12.512], [4.322, 11.664, 12.57], [4.405, 0.254, 12.573], [7.142, 7.814, 12.527], [1.581, 4.107, 12.511], [5.672, 5.844, 12.981], [3.041, 6.07, 12.98], [2.651, 9.892, 13.078], [6.074, 2.021, 13.081], [6.073, 9.97, 13.111], [2.644, 1.948, 13.116], [5.814, 7.909, 14.644], [2.898, 3.991, 14.626], [0.008, 0.0, 14.705], [2.916, 0.013, 14.709], [2.883, 7.965, 14.732], [5.834, 3.961, 14.718], [4.356, 9.923, 15.034], [4.368, 1.989, 15.038], [1.467, 5.956, 15.022], [4.344, 5.957, 15.067], [1.459, 1.983, 15.321], [7.242, 9.935, 15.306], [2.938, 5.985, 17.082], [1.49, 3.98, 16.913], [5.779, 5.92, 17.039], [4.319, 3.935, 16.835], [5.79, 9.935, 17.34], [4.394, 7.968, 16.866], [2.914, 1.968, 17.368], [1.464, -0.011, 16.919], [2.913, 9.911, 17.287], [7.219, 7.93, 16.915], [5.806, 2.005, 17.348], [4.362, 0.024, 16.942], [2.896, 7.918, 19.02], [1.419, 5.953, 18.984], [5.813, 7.987, 19.076], [4.396, 5.97, 19.084], [2.887, -0.008, 19.078], [4.287, 9.931, 19.321], [2.926, 3.977, 19.021], [1.474, 2.002, 19.455], [0.032, 0.041, 19.055], [7.306, 9.951, 19.371], [5.794, 3.957, 19.012], [4.351, 1.97, 19.407], [2.992, 9.947, 21.482], [7.264, 8.002, 21.227], [5.703, 9.945, 21.299], [4.351, 7.91, 21.191], [3.022, 2.007, 21.593], [1.474, 0.09, 21.266], [2.821, 5.963, 20.955], [1.474, 3.918, 21.219], [5.718, 1.989, 21.545], [4.371, -0.031, 21.23], [5.91, 5.966, 21.038], [4.357, 4.023, 21.138]]}}], "notes_on_the_results": {"notes": ["the search could add or remove atoms at the chemical potentials given, as if from a reservoir, and the interface energy includes what that gained; had the two crystals been their only source, with pure elements left over, the same cells would give 1.66 J/m², or less if those elements reacted in turn", "the valence edge is the highest level on the k-mesh, without spin–orbit coupling, so the gap and the hole barrier may be a little over this method's converged values"]}, "run_times": ["structure search with the learned potential PET-MAD, 2 runs (231 to 242 atoms): 862 to 1,275 s each on 16 vCPUs (AMD EPYC, Intel Xeon).", "r²SCAN relaxation, 2 runs (231 to 242 atoms): 969 to 1,219 s each on 16 vCPUs (Intel Xeon).", "r²SCAN single point (242 atoms): 987 s on 60 vCPUs (Intel Xeon).", "r²SCAN single point (231 atoms): 349 s on 60 vCPUs (Intel Xeon)."]}